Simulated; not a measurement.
{"formula": "FeRhIr", "space_group": "I4mm", "property": "orbital make-up of the electronic states", "method": {"name": "r²SCAN, with Löwdin's projections of the states", "program": "our DFT code", "known_error": "In our tests on 61 crystals, our DFT code and VASP agreed within 0.05 eV on a centre and 1 point on a share nine times in ten, but another choice of orbitals often changes a share by 10 to 60% of itself, and typically moves a centre by 0.1 eV, or by 0.3 for an early metal's d and 0.7 for a metal's p."}, "notes": ["Our DFT code projects the states on free atoms' orbitals, made orthogonal by Löwdin's method, and our own script averages over energy, so counts and shares are approximate.", "A shell's centre is the mean energy of the middle 80% of its filled states, over all its element's atoms, and its marks are the means around their 10% and 90% points. Its count includes its share of the bonds, so a formally empty shell has one too.", "Energies are from the Fermi level, and states are counted down to −12 eV. A shell may have gaps between its marks, so its centre is a mean and needn't be a level. Weight in a distant band can pull a mark far out, and the centre too.", "Densities of states are of both spins, and are converged to about 5%, except beside narrow peaks and in dips. Those at the Fermi level are averaged over about 0.1 eV, so beside a steep edge they take in its tail.", "The rest of the states lies in shells that aren't named, such as most elements' outer s, or in no orbital, as between the atoms. Most metals' empty p shells aren't projected on, so their neighbours' counts and shares take in part of that weight.", "These states are calculated without spin–orbit coupling, which would split Ir 5d.", "The remaining notes are on the crystal's structure and ground state.", "r²SCAN puts the magnetic metals Cr, Fe and Co too low in energy beside many of their compounds, so one that has been made can seem unstable, most of all where that element is among its competing phases.", "r²SCAN can give a metal moments that are too large, or that the real one lacks, and can choose the wrong order."], "values": {"filled_shells": {"Fe 3d": {"electrons_per_atom": 6.5, "centre_eV": -3.63, "lower_mark_eV": -5.7, "upper_mark_eV": -1.1}, "Rh 4d": {"electrons_per_atom": 8.3, "centre_eV": -3.05, "lower_mark_eV": -5.6, "upper_mark_eV": -0.7}, "Ir 5d": {"electrons_per_atom": 7.9, "centre_eV": -3.6, "lower_mark_eV": -6.1, "upper_mark_eV": -0.8}}, "states_at_the_fermi_level_per_eV_per_atom": 0.96, "mean_states_per_eV_per_atom_in_ranges_from_the_fermi_level": {"−1.5 to 0 eV": 0.97, "−0.3 to 0 eV": 0.86, "0 to 0.3 eV": 0.94, "0 to 1.5 eV": 1.19}, "shares_at_the_fermi_level_percent": {"Ir 5d": 37, "Rh 4d": 36, "Fe 3d": 20, "the rest": 6}, "states_at_the_fermi_level_per_eV_per_atom_of_its_element": {"Fe 3d": 0.58, "Rh 4d": 1.04, "Ir 5d": 1.07}}, "structure": {"cell": {"a": 2.721, "c": 10.856}, "sites": [["Fe", "2a", 0, 0, 0], ["Rh", "2a", 0, 0, 0.337], ["Ir", "2a", 0, 0, 0.6595]], "relaxed_in": "r²SCAN", "starting_structure": "a calculated one from the Alexandria database"}, "ground_state": {"method": "r²SCAN", "program": "our DFT code", "energy_above_hull_meV_per_atom": 84, "magnetic_order": "antiferromagnetic"}, "notes_on_the_results": {"notes": ["Within 1.5 eV of the Fermi level the density of states, per eV and atom and averaged over about 0.1 eV, is highest (1.86) at +1.10 eV. Within 1.5 eV of the Fermi level it is lowest (0.81) at −0.35 eV."]}, "run_times": {"this_property": ["Our DFT code, r²SCAN single point with density of states (6 atoms, 900 k-points, 5,508-point k-mesh for the density of states, spin-polarised): 2.0 min on 16 vCPUs (Intel Xeon)."]}}